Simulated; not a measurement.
{"formula": "Ag5Si2Te7", "space_group": "Cc", "property": "band gap", "method": {"name": "HSE06, without phonons or spin–orbit coupling, but for the values that name the coupling", "program": "dft", "known_error": "In our tests HSE06 closed several narrow gaps, of up to 0.3 eV, and an optical one of 0.75 eV. A zero can also be false where the real crystal has a lower symmetry."}, "notes": ["The calculation keeps the crystal's symmetry, so it could miss a gap that needs orbitals or charges to order, or atoms to pair."], "values": {"band_gap_eV": 0.0, "band_gap_with_spin_orbit_eV": 0.0}, "structure": {"cell": {"a": 19.361, "b": 7.52, "c": 11.454, "beta": 91.97}, "sites": [["Ag", "4a", 0, 0.1304, 0], ["Ag", "4a", 0.0648, 0.3206, 0.3392], ["Ag", "4a", 0.2128, 0.3158, 0.058], ["Ag", "4a", 0.2803, 0.1649, 0.4354], ["Ag", "4a", 0.4309, 0.1844, 0.1527], ["Si", "4a", 0.144, 0.1686, 0.7273], ["Si", "4a", 0.3546, 0.3288, 0.7896], ["Te", "4a", 0.0521, 0.1942, 0.5672], ["Te", "4a", 0.1038, 0.335, 0.9027], ["Te", "4a", 0.1791, 0.1487, 0.2631], ["Te", "4a", 0.2479, 0.3373, 0.6417], ["Te", "4a", 0.3306, 0.1707, 0.9758], ["Te", "4a", 0.3879, 0.3588, 0.3449], ["Te", "4a", 0.4525, 0.1763, 0.6911]], "relaxed_in": "r²SCAN+rVV10", "starting_structure": "a guess, made by putting other elements into another crystal's structure, and relaxing or resizing it with learned potentials"}, "ground_state": {"method": "r²SCAN+rVV10", "program": "dft", "energy_above_hull_meV_per_atom": 23, "band_gap_eV": 0.0, "band_gap_with_spin_orbit_eV": 0.0, "magnetic_order": "none"}, "notes_on_the_results": {"notes": ["When HSE06 is made self-consistent with spin–orbit coupling, there is still no gap.", "The remaining notes are on the crystal's structure and ground state.", "The ground state's Fermi level lies about 0.3 eV below a gap of about 1.1 eV, with 2 holes between them for every 28 atoms.", "Spin–orbit coupling takes the ground state's density of states at the Fermi level from 0.46 to 0.34 per eV per atom."]}, "run_times": {"this_property": ["HSE06 single point with band energies (28 atoms, 12 k-points, bands at 4 k-points): 90 s on 32 vCPUs (AMD EPYC).", "HSE06 single point (28 atoms, 12 k-points): 35 s on 32 vCPUs (AMD EPYC).", "r²SCAN+SOC single point with band energies (28 atoms, 36 k-points, with a search for the band edges over many further k-points): 3.9 min on 16 vCPUs (AMD EPYC).", "HSE06+SOC single point with band energies (28 atoms, 12 k-points, bands at 3 k-points): 32 min on 8 vCPUs (Intel Xeon).", "r²SCAN single point (28 atoms, 12 k-points): 37 s on 4 vCPUs (AMD EPYC).", "r²SCAN single point (28 atoms, 120 k-points): 89 s on 16 vCPUs (AMD EPYC).", "r²SCAN single point with band energies (28 atoms, 60 k-points, bands at 102 k-points): 2.6 min on 16 vCPUs (AMD EPYC).", "Together these used 7.6 vCPU-hours."]}}